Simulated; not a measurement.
{"property": "energy of a planar fault", "host": "Si", "host_structure": "hexagonal-diamond", "fault": "prismatic stacking fault on (1 1 -2 0), with a shift of 1/2[1 -1 0 1]", "series": ["The prismatic stacking fault on (1 1 -2 0), with a shift of 1/2[1 -1 0 1] in hexagonal-diamond crystals", "Planar faults in hexagonal-diamond Si"], "definition": "The energy is the excess over the perfect crystal, for each unit of the fault's area.", "method": "r²SCAN, with plane waves and PAW, in a periodic cell of 64 atoms with no vacuum, and one fault in its 31 Å. The learned potential PET-MAD relaxed 4 shaken starts, and 4 in cells doubled in the plane. r²SCAN relaxed the ideal structure, the potential's lowest and a shake of the best, with the atoms and the cell's third vector free. No atom was added or removed. The plane waves faded out smoothly about a cutoff of 300 eV, with Gaussian smearing of 0.01 eV, and energies are taken to zero width. It was relaxed on 4×4×2 (generalised) k-points, and its energy is on 7×7×1 (generalised). The DFT code's search for lower electronic states ran on each final structure, and included magnetic ones. HSE06, PBEsol and LDA repeated it as single points on r²SCAN's structures, at 300, 300 and 300 eV. The structures were scaled by 0.998 for PBEsol and 0.992 for LDA, which brings the pure host to that functional's own volume. HSE06 took the coarser mesh, and its energies add r²SCAN's change from that to the finer one. TASK gave band edges alone. There is no spin–orbit coupling, and no vibration or temperature. Neighbours are listed out to 2.87 Å, or to 1.22 times the nearest one's distance if that is more.", "known_errors": "Boundaries of this sort haven't been checked against measurements. Cells half as long again moved 14 faults' energies by 1.2 mJ/m² (0.5%) on average, and at most by 9 (2.5%). A search with about three times the starts changed none of 19 boundaries drawn at random.", "fault_energy_mJ_per_m2": {"r2SCAN": 585, "HSE06": 560, "PBEsol": 533, "LDA": 560}, "agreement": "The methods agree on the sign. They span 52, or 9% of their mean size.", "band_edges": {"about": "These are one-electron levels of the repeated cell, with no exciton. Each shift is from the perfect crystal's edge, aligned by the atoms' potentials midway between faults, and a narrowing over the gap means that the bands overlap. r²SCAN looked for the edges at the crystal's valleys and along lines of the plane's zone, and the other functionals took its best k-points, which are in the cell's first two reciprocal vectors. A share is a level's within 4 Å of a fault's middle, where 25% of the atoms lie. A level that the fault binds weakly or repels depends on the faults' spacing. A shift away from the gap comes from the repetition, and a lone fault has none. Against 12 measured falls of an exciton's energy at stacking faults, HSE06's narrowing had a median error of 23% (0.03 eV). It was within 15% for six of seven faults in 4H-SiC and 78% too large for the (4,1) fault, and 31 to 52% too small in GaN, ZnO and GaAs. Other boundaries' levels weren't checked. Cells half as long again moved five narrowings by 0.02 eV (14%) on average, and more than doubled 3C-SiC's, which is polar.", "HSE06": {"perfect_gap_eV": 0.965, "narrowing_eV": 0.05, "last_filled_level": {"shift_eV": 0.045, "share_near_a_fault": 0.37, "k_in_the_plane": [0.0, 0.0]}, "first_empty_level": {"shift_eV": -0.005, "share_near_a_fault": 0.29, "k_in_the_plane": [0.0, 0.0]}}, "r2SCAN": {"perfect_gap_eV": 0.612, "narrowing_eV": 0.058, "last_filled_level": {"shift_eV": 0.044, "share_near_a_fault": 0.37, "k_in_the_plane": [0.0, 0.0]}, "first_empty_level": {"shift_eV": -0.014, "share_near_a_fault": 0.3, "k_in_the_plane": [0.0, 0.0]}}, "TASK": {"perfect_gap_eV": 0.873, "narrowing_eV": 0.083, "last_filled_level": {"shift_eV": 0.051, "share_near_a_fault": 0.37, "k_in_the_plane": [0.0, 0.0]}, "first_empty_level": {"shift_eV": -0.032, "share_near_a_fault": 0.31, "k_in_the_plane": [0.0, 0.0]}}, "agreement_on_the_narrowing": "The methods agree on the sign. They span 0.033, or 52% of their mean size."}, "at_the_fault_r2SCAN": {"energy_for_each_cell_of_the_plane_meV": 1537.6, "area_of_that_cell_ang2": 42.1, "on_the_coarser_mesh_mJ_per_m2": 588, "expansion_along_the_normal_ang": 0.184, "nearest_inequivalent_atoms": [{"element": "Si", "height_ang": -4.88, "neighbours_ang": "2 Si at 2.349, 1 Si at 2.353, 1 Si at 2.368", "bader_charge_e": 0.0}, {"element": "Si", "height_ang": -2.99, "neighbours_ang": "1 Si at 2.322, 1 Si at 2.334, 1 Si at 2.350, 1 Si at 2.356", "bader_charge_e": 0.02}, {"element": "Si", "height_ang": -1.11, "neighbours_ang": "1 Si at 2.334, 1 Si at 2.353, 1 Si at 2.358, 1 Si at 2.369", "bader_charge_e": -0.02}]}, "starts_on_the_coarser_mesh_r2SCAN": [{"start": "the ideal structure", "atoms": 64, "energy_mJ_per_m2": 588, "sideways_move_from_the_ideal_ang": 0.0, "ended": "as the one given"}, {"start": "the potential's lowest", "atoms": 64, "energy_mJ_per_m2": 588, "sideways_move_from_the_ideal_ang": 0.0}, {"start": "a shake of the best", "atoms": 64, "energy_mJ_per_m2": 588, "sideways_move_from_the_ideal_ang": 0.0}], "perfect_crystal_r2SCAN": {"space_group": "P6_3/mmc (194)", "unstrained_cell_to_which_the_indices_refer": {"a_ang": 3.832, "b_ang": 3.832, "c_ang": 6.342, "alpha": 90.0, "beta": 90.0, "gamma": 120.0}, "bulk_modulus_at_fixed_shape_and_sites_GPa": 97, "unstrained_gap_eV": 0.61, "atoms": [{"element": "Si", "neighbours_ang": "3 Si at 2.353, 1 Si at 2.371", "bader_charge_e": 0.0}]}, "structure_r2SCAN": {"space_group": "Ibam (72)", "cell_ang": [[6.342, 0.0, 0.0], [0.0, 6.638, 0.0], [-3.171, -3.319, 30.841]], "atoms_ang": ["Si -0.010 1.106 0.866", "Si 3.161 5.531 0.866", "Si 3.961 1.106 0.866", "Si 0.790 5.531 0.866", "Si -0.010 4.425 2.782", "Si 3.161 2.213 2.782", "Si 3.961 4.425 2.782", "Si 0.790 2.213 2.782", "Si -0.010 1.106 4.698", "Si 3.161 5.531 4.698", "Si 3.961 1.106 4.698", "Si 0.790 5.531 4.698", "Si -0.010 4.425 6.614", "Si 3.161 2.213 6.614", "Si 3.961 4.425 6.614", "Si 0.790 2.213 6.614", "Si -0.010 1.106 8.531", "Si 3.161 5.531 8.531", "Si 3.961 1.106 8.531", "Si 0.790 5.531 8.531", "Si -0.011 4.422 10.445", "Si 3.160 2.216 10.445", "Si 3.963 4.422 10.445", "Si 0.792 2.216 10.445", "Si -0.018 1.087 12.341", "Si 3.154 -1.087 12.341", "Si 3.969 1.087 12.341", "Si 0.798 -1.087 12.341", "Si -0.011 4.425 14.220", "Si 3.160 2.213 14.220", "Si 3.962 4.425 14.220", "Si 0.791 2.213 14.220", "Si 3.160 4.425 16.438", "Si -0.011 2.213 16.438", "Si 0.791 4.425 16.438", "Si 3.962 2.213 16.438", "Si 3.154 1.087 18.316", "Si -0.018 -1.087 18.316", "Si 0.798 1.087 18.316", "Si 3.969 -1.087 18.316", "Si 3.160 4.422 20.212", "Si -0.011 2.216 20.212", "Si 0.792 4.422 20.212", "Si 3.963 2.216 20.212", "Si 3.161 1.106 22.126", "Si -0.010 -1.106 22.126", "Si 0.790 1.106 22.126", "Si 3.961 -1.106 22.126", "Si 3.161 -2.213 24.043", "Si -0.010 2.213 24.043", "Si 0.790 -2.213 24.043", "Si -2.381 2.213 24.043", "Si 3.161 1.106 25.959", "Si -0.010 -1.106 25.959", "Si 0.790 1.106 25.959", "Si -2.381 -1.106 25.959", "Si 3.161 -2.213 27.875", "Si -0.010 2.213 27.875", "Si 0.790 -2.213 27.875", "Si -2.381 2.213 27.875", "Si 3.161 1.106 29.791", "Si -0.010 -1.106 29.791", "Si 0.790 1.106 29.791", "Si -2.381 -1.106 29.791"]}, "run_times": ["r²SCAN relaxation of the perfect crystal, in the DFT code (4 atoms): 8 s on 8 vCPUs (AMD EPYC).", "a search of a boundary's structures on the learned potential PET-MAD (64 atoms): 60 s on 16 vCPUs (AMD EPYC).", "r²SCAN relaxation of a fault, with single points of it and of the perfect crystal, in the DFT code (64 atoms): 310 s on 16 vCPUs (AMD EPYC 9755).", "HSE06 single points on r²SCAN's structures, in the DFT code (64 atoms): 370 s on 16 vCPUs (Intel Xeon 6975P-C).", "PBEsol search for the perfect crystal's volume, in the DFT code (4 atoms): 22 s on 8 vCPUs (Intel Xeon).", "PBEsol single points on r²SCAN's structures, in the DFT code (64 atoms): 51 s on 16 vCPUs (Intel Xeon 6975P-C).", "LDA search for the perfect crystal's volume, in the DFT code (4 atoms): 8 s on 8 vCPUs (Intel Xeon).", "LDA single points on r²SCAN's structures, in the DFT code (64 atoms): 72 s on 16 vCPUs (Intel Xeon 6975P-C).", "TASK single points on r²SCAN's structures, in the DFT code (64 atoms): 199 s on 16 vCPUs (Intel Xeon Platinum 8488C)."]}